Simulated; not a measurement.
{"material": "amorphous SiO₂/largely crystalline HfO₂ with an oxide layer of Tm, at 10.9×10¹⁴ cations/cm²", "family": "thinner and thicker dipole layers between amorphous silica and largely crystalline hafnia", "design": {"dopant": "Tm", "codopant": null, "share": 50, "cations": 12}, "added_cations_1e14_per_cm2": {"Tm": 10.88}, "method": "Learned potentials made this structure. NEP89 quenched the two films, and PET-MAD relaxed them, and then, with every mass set to 25 u, melted the middle of the stack at 5000 K, held it at 3200 K for 4.5 ps, cooled it to 1400 K in 9 ps and then to 100 K, and relaxed it. r²SCAN in our DFT code at 500 eV (PAW, Γ point, dipole correction) then relaxed it for up to 12 steps, towards 0.12 eV/Å. Atoms tagged 0 stayed where the potentials put them, and those tagged 2 moved as one body. The undoped stacks' and crystalline oxides' values were calculated beforehand in our DFT code, with the same PAW files. A threshold shift is the vacuum step of a blank, which is the same stack with a layer of HfO₂, less this stack's. The learned potential is poor for open 4f shells, so it melted Lu in place of Tm, and only the DFT relaxation tells the two apart. There Tm is trivalent, with its 4f electrons held in the core, so their levels are left out of the gap. The blank's layer has as many cations as this one. What HSE06 adds to the blank is taken from a blank with eight. No cell was tested for whether bonds still join the silica to the hafnia.", "check_against_measurements": "At this dose the method failed its check. With La, Al and Y, mean shifts from the blank were 0.37 V off, where predicting no shift gives 0.29, though the three came out in the measured order. From the stack with no layer, which wasn't the check's zero, they were 0.20 V off. The measured values were interpolated or scaled from other doses, and the other elements and quantities are unchecked at this one. No measured shift was compared for Tm.", "limits": "There is no silicon channel, gate metal or fixed charge, and the layer was put at the interface by hand. The potentials have no explicit long-range electrostatics. PET-MAD's energies favour large dipoles more than r²SCAN's do, so it probably exaggerates differences between layers. The slab's free faces can set its gap. The melt's height is fixed by an assumed volume for each oxide, which the added thickness mostly repeats.", "note": "This is one small glass. Its step scatters from glass to glass by 0.6 to 1.2 V, depending on the layer, so only the mean of many is a prediction. A state's shares are as our DFT code divides it among the atoms, and another division would give other shares.", "caution": "Some of these results are doubtful; see the notes after them.", "zero_of_the_shifts": "The blank only adds HfO₂ to HfO₂, which should shift nothing, yet its vacuum step lies 0.41 ± 0.05 V from that of the stack with no layer, for an unknown cause. So the zero of these shifts is unsure by about that much, and those from the blank were mostly more negative than the measured ones. This layer's mean shift is negative from the blank and positive from the stack with no layer, so the calculation doesn't show which way it moves a threshold.", "threshold_shift_of_all_cells_V": {"mean": -0.392, "standard_error": 0.08, "cells": 128, "mean_from_the_stack_with_no_layer": 0.018}, "r2SCAN": {"vacuum_step_hafnia_less_silica_eV": -1.881, "slab_gap_eV": 3.995, "highest_filled_state_shares": {"O": 0.95, "Si": 0.02, "Hf": 0.0, "Tm": 0.03}, "lowest_empty_state_shares": {"O": 0.54, "Si": 0.02, "Hf": 0.21, "Tm": 0.23}, "threshold_shift_V": -0.37, "largest_force_left_eV_per_angstrom": 0.09, "dopants": {"Tm": {"effective_coordination_number": 5.43, "oxygen_bond_angstrom": 2.218, "share_of_its_oxygens_on_Si": 0.37, "share_of_its_oxygens_on_Hf": 0.65}}, "Si_O_Si_bridges": 40, "oxygens_on_one_Si": 16, "O_O_bonds": 0}, "structure_from_the_learned_potentials": {"cell_angstrom": [10.5, 10.5, 30.0], "elements": "O O O O O Si Si Si Si O Si Si O O O O O O O O Si Si O O Si Si O O O O Si O O Si Si O O Si O O Si Si Si Si O Si O O O O O O Si Si O O O Si O O O O O Si O O O O O Si O O Hf O Hf Hf Hf Hf O O O O O O O O O O O Hf O O O O O O O O O O O O O O Hf Hf Hf O O O O O Hf Hf Hf O O O O O Hf Hf Hf Hf Hf Hf O Hf O Hf Hf O O O O O Hf Hf O O Hf O O O O O Tm O O O Tm O O O Tm Tm O O Tm Tm Tm O O O O Tm Tm Tm Tm O O O O Tm", "tags": "011010011110010011100101011000111100001111111011100001110000000000111001221111211121211221222121121212211212212121211212122122221122111121222112111111111111111111111111111111", "positions_angstrom": [[1.5, 6.109, 8.43], [0.951, 3.4, 11.315], [9.66, 9.316, 11.957], [9.453, 1.032, 5.103], [3.909, 5.023, 15.696], [4.208, 8.184, 6.108], [9.647, 2.476, 5.898], [9.069, 6.033, 13.486], [10.45, 7.978, 11.514], [4.666, 10.189, 11.003], [7.86, 4.855, 9.31], [3.072, 6.487, 8.296], [7.533, 4.379, 7.799], [1.453, 8.098, 12.06], [8.498, 3.562, 5.484], [2.8, 2.696, 7.422], [2.226, 1.528, 9.726], [2.198, 6.708, 15.258], [5.42, 7.686, 11.502], [9.347, 2.106, 7.461], [7.524, 4.675, 6.213], [2.506, 5.081, 14.854], [7.769, 8.031, 7.542], [3.59, 2.887, 11.527], [6.704, 9.218, 7.571], [10.477, 6.636, 8.757], [9.759, 6.484, 14.886], [3.265, 4.152, 5.338], [8.193, 6.123, 5.828], [9.105, 8.671, 5.302], [2.1, 2.294, 11.171], [7.478, 3.557, 15.967], [8.991, 0.908, 9.626], [7.934, 1.863, 10.46], [9.963, 10.041, 5.614], [0.976, 9.902, 5.095], [5.645, 8.907, 6.386], [2.952, 1.328, 8.286], [6.473, 1.313, 10.048], [1.688, 1.283, 12.424], [5.24, 6.336, 10.607], [5.156, 9.142, 12.145], [6.965, 7.091, 15.056], [4.233, 4.005, 12.524], [9.713, 6.649, 12.16], [2.338, 2.895, 5.865], [1.169, 4.2, 15.103], [3.917, 6.606, 9.692], [6.652, 5.852, 9.86], [3.351, 7.867, 7.461], [0.69, 3.065, 5.733], [9.98, 10.101, 7.236], [4.397, 5.188, 5.976], [5.428, 0.158, 9.664], [6.002, 9.268, 9.034], [9.046, 4.402, 13.442], [5.934, 4.643, 5.773], [2.359, 10.478, 5.71], [3.961, 5.355, 7.544], [3.424, 9.337, 5.288], [2.252, 0.192, 7.342], [2.692, 1.472, 5.115], [4.458, 0.77, 8.55], [8.807, 7.499, 6.435], [10.143, 7.243, 7.298], [4.354, 6.725, 5.361], [10.484, 7.767, 9.899], [9.334, 5.562, 9.215], [7.98, 3.481, 10.196], [9.003, 0.622, 8.018], [7.481, 0.161, 7.588], [2.936, 4.66, 13.334], [3.969, 4.851, 24.476], [5.119, 3.1, 24.901], [8.276, 8.206, 20.859], [7.176, 1.742, 16.864], [3.95, 7.206, 16.325], [0.734, 10.004, 19.211], [10.369, 3.11, 24.905], [9.907, 2.776, 17.196], [10.282, 6.823, 17.454], [4.343, 6.046, 17.958], [2.677, 3.108, 24.852], [9.116, 4.938, 18.85], [5.44, 4.852, 23.087], [1.885, 10.102, 21.152], [5.364, 7.403, 14.922], [5.438, 8.353, 23.085], [10.366, 10.109, 24.9], [7.348, 9.08, 17.408], [7.924, 10.107, 24.851], [7.966, 8.357, 22.893], [5.44, 1.355, 23.082], [8.53, 0.174, 17.018], [2.674, 10.105, 24.848], [9.839, 0.841, 19.844], [4.067, 6.452, 20.689], [2.718, 1.36, 22.893], [5.477, 8.156, 17.576], [2.716, 8.359, 22.888], [3.519, 9.173, 16.189], [5.116, 10.104, 24.898], [5.114, 6.602, 24.9], [7.49, 7.919, 19.033], [5.541, 2.73, 19.524], [1.304, 10.11, 23.375], [2.804, 1.532, 20.751], [7.967, 4.856, 22.896], [10.365, 6.606, 24.901], [6.714, 3.033, 21.225], [7.922, 6.61, 24.851], [9.259, 6.35, 20.97], [6.558, 3.104, 23.375], [8.207, 1.411, 20.78], [1.308, 3.11, 23.377], [9.205, 3.221, 20.834], [3.957, 3.261, 20.576], [7.969, 1.359, 22.894], [7.379, 10.056, 21.161], [7.926, 3.107, 24.852], [0.051, 6.425, 19.396], [3.967, 8.353, 24.474], [9.217, 8.356, 24.479], [7.963, 4.798, 20.612], [6.554, 6.603, 23.376], [9.22, 4.856, 24.48], [2.673, 6.608, 24.844], [3.972, 1.353, 24.476], [1.462, 3.001, 21.224], [5.551, 6.916, 19.398], [6.555, 10.105, 23.375], [0.188, 8.359, 23.089], [4.773, 8.746, 20.007], [1.267, 4.856, 19.119], [1.482, 6.757, 21.117], [6.332, 4.787, 19.176], [9.221, 1.359, 24.48], [3.002, 8.182, 20.826], [0.19, 1.362, 23.089], [2.718, 4.854, 22.891], [1.303, 6.608, 23.372], [6.842, 1.087, 14.895], [2.344, 8.642, 18.971], [0.188, 4.858, 23.087], [10.026, 8.518, 19.875], [0.277, 9.748, 14.584], [10.325, 0.93, 16.147], [6.772, 6.658, 21.182], [0.57, 9.751, 17.268], [7.268, 6.151, 16.34], [9.337, 4.909, 16.624], [7.302, 1.741, 18.999], [4.906, 5.154, 11.629], [7.504, 6.532, 13.65], [8.58, 10.406, 13.314], [1.839, 9.795, 13.092], [5.388, 3.42, 13.477], [9.557, 1.709, 14.277], [5.42, 9.846, 14.911], [4.154, 9.865, 18.255], [0.131, 2.984, 19.245], [4.49, 0.965, 19.699], [7.501, 8.62, 15.435], [3.993, 9.382, 13.304], [1.801, 1.319, 19.006], [5.679, 4.645, 16.849], [2.645, 4.878, 20.72], [0.533, 8.004, 15.858], [7.387, 2.913, 13.791], [6.492, 9.597, 12.98], [8.11, 1.649, 12.061], [5.394, 2.68, 17.49], [5.947, 0.019, 17.109], [0.352, 3.166, 13.308]]}, "structure_after_r2SCAN": {"cell_angstrom": [10.5, 10.5, 30.0], "elements": "O O O O O Si Si Si Si O Si Si O O O O O O O O Si Si O O Si Si O O O O Si O O Si Si O O Si O O Si Si Si Si O Si O O O O O O Si Si O O O Si O O O O O Si O O O O O Si O O Hf O Hf Hf Hf Hf O O O O O O O O O O O Hf O O O O O O O O O O O O O O Hf Hf Hf O O O O O Hf Hf Hf O O O O O Hf Hf Hf Hf Hf Hf O Hf O Hf Hf O O O O O Hf Hf O O Hf O O O O O Tm O O O Tm O O O Tm Tm O O Tm Tm Tm O O O O Tm Tm Tm Tm O O O O Tm", "tags": "011010011110010011100101011000111100001111111011100001110000000000111001221111211121211221222121121212211212212121211212122122221122111121222112111111111111111111111111111111", "positions_angstrom": [[1.5, 6.109, 8.43], [1.227, 3.352, 11.405], [10.066, 9.118, 12.145], [9.453, 1.032, 5.103], [4.345, 4.602, 15.767], [4.208, 8.184, 6.108], [9.647, 2.476, 5.898], [9.476, 5.784, 13.468], [10.726, 7.779, 11.492], [4.689, 10.121, 11.018], [7.887, 4.798, 9.311], [3.072, 6.487, 8.296], [7.533, 4.379, 7.799], [1.786, 7.855, 11.827], [8.498, 3.562, 5.484], [2.8, 2.696, 7.422], [2.24, 1.466, 9.726], [2.712, 6.342, 15.229], [5.557, 7.612, 11.415], [9.347, 2.106, 7.461], [7.524, 4.675, 6.213], [2.928, 4.705, 14.971], [7.769, 8.031, 7.542], [3.877, 2.745, 11.378], [6.704, 9.218, 7.571], [10.475, 6.613, 8.744], [10.189, 6.296, 14.824], [3.265, 4.152, 5.338], [8.193, 6.123, 5.828], [9.105, 8.671, 5.302], [2.334, 2.229, 11.158], [7.998, 3.22, 15.994], [9.023, 0.86, 9.624], [7.972, 1.807, 10.461], [9.963, 10.041, 5.614], [0.976, 9.902, 5.095], [5.645, 8.907, 6.386], [2.952, 1.328, 8.286], [6.497, 1.262, 10.091], [2.011, 1.205, 12.425], [5.255, 6.252, 10.59], [5.307, 9.041, 12.081], [7.315, 6.78, 14.959], [4.496, 3.801, 12.456], [10.046, 6.418, 12.119], [2.338, 2.895, 5.865], [1.521, 3.952, 15.307], [3.94, 6.564, 9.683], [6.657, 5.733, 9.873], [3.351, 7.867, 7.461], [0.69, 3.065, 5.733], [9.98, 10.101, 7.236], [4.397, 5.188, 5.976], [5.423, 0.143, 9.667], [5.999, 9.261, 9.027], [9.498, 4.15, 13.52], [5.934, 4.643, 5.773], [2.359, 10.478, 5.71], [3.961, 5.355, 7.544], [3.424, 9.337, 5.288], [2.252, 0.192, 7.342], [2.692, 1.472, 5.115], [4.458, 0.77, 8.55], [8.807, 7.499, 6.435], [10.143, 7.243, 7.298], [4.354, 6.725, 5.361], [10.471, 7.742, 9.888], [9.351, 5.519, 9.207], [8.027, 3.416, 10.188], [9.003, 0.622, 8.018], [7.481, 0.161, 7.588], [3.195, 4.135, 13.459], [4.621, 4.351, 24.423], [5.771, 2.6, 24.848], [8.881, 7.732, 20.786], [7.642, 1.335, 16.77], [4.42, 6.832, 16.368], [1.306, 9.516, 19.172], [11.021, 2.61, 24.852], [10.547, 2.34, 17.143], [10.959, 6.328, 17.389], [4.88, 5.66, 17.996], [3.329, 2.608, 24.799], [9.742, 4.458, 18.778], [6.091, 4.352, 23.034], [2.496, 9.612, 21.123], [5.709, 7.072, 14.852], [6.09, 7.853, 23.032], [11.017, 9.609, 24.847], [7.804, 8.647, 17.268], [8.575, 9.608, 24.798], [8.617, 7.857, 22.84], [6.092, 0.855, 23.029], [8.966, -0.246, 16.81], [3.326, 9.605, 24.795], [10.438, 0.376, 19.778], [4.693, 6.003, 20.695], [3.37, 0.86, 22.84], [5.968, 7.771, 17.553], [3.368, 7.859, 22.835], [3.969, 8.781, 16.222], [5.768, 9.604, 24.844], [5.766, 6.102, 24.847], [8.056, 7.573, 18.954], [6.149, 2.274, 19.494], [1.956, 9.61, 23.322], [3.436, 1.044, 20.717], [8.619, 4.356, 22.842], [11.017, 6.106, 24.848], [7.339, 2.546, 21.172], [8.574, 6.11, 24.798], [9.859, 5.866, 20.896], [7.209, 2.604, 23.322], [8.797, 0.93, 20.703], [1.959, 2.61, 23.324], [9.809, 2.735, 20.758], [4.589, 2.775, 20.579], [8.621, 0.859, 22.841], [7.989, 9.578, 21.135], [8.578, 2.607, 24.799], [0.674, 5.936, 19.328], [4.618, 7.853, 24.42], [9.869, 7.857, 24.426], [8.589, 4.326, 20.527], [7.205, 6.104, 23.323], [9.872, 4.356, 24.426], [3.324, 6.109, 24.791], [4.624, 0.854, 24.423], [2.091, 2.506, 21.158], [6.133, 6.522, 19.388], [7.207, 9.605, 23.322], [0.84, 7.859, 23.036], [5.313, 8.321, 19.983], [1.898, 4.371, 19.063], [2.088, 6.251, 21.076], [6.925, 4.344, 19.114], [9.872, 0.859, 24.427], [3.566, 7.702, 20.775], [0.842, 0.862, 23.036], [3.37, 4.354, 22.838], [1.954, 6.108, 23.319], [7.161, 0.843, 14.802], [2.894, 8.138, 18.906], [0.84, 4.358, 23.034], [10.649, 8.021, 19.873], [1.054, 9.474, 14.634], [10.83, 0.49, 16.069], [7.394, 6.196, 21.112], [0.926, 9.292, 17.282], [7.657, 5.912, 16.279], [10.028, 4.441, 16.54], [7.882, 1.263, 18.915], [4.865, 5.15, 11.685], [7.87, 6.162, 13.586], [8.723, 10.275, 13.233], [2.119, 9.611, 12.858], [5.771, 3.279, 13.281], [9.913, 1.372, 14.25], [5.734, 9.52, 14.875], [4.66, 9.481, 18.251], [0.759, 2.501, 19.195], [5.135, 0.512, 19.702], [7.831, 8.338, 15.238], [4.225, 9.17, 13.315], [2.478, 0.764, 18.946], [6.203, 4.274, 16.896], [3.291, 4.403, 20.657], [1.084, 7.66, 15.799], [7.73, 2.77, 13.796], [6.681, 9.475, 12.848], [8.269, 1.539, 12.037], [5.908, 2.275, 17.468], [6.409, -0.378, 17.025], [0.794, 2.903, 13.396]]}, "notes_on_the_results": {"known_limit": "Where our DFT code holds a lanthanide's 4f shell in the core, it uses pslibrary's PAW files with an added f projector. That projector was set by agreement with VASP, so a repeat in VASP isn't wholly independent. "}, "run_times": ["melt and quench of 2 cells with the learned potential PET-MAD, 64 runs (174 atoms): 3,238 to 5,021 s each on 4 vCPUs (AMD EPYC).", "r²SCAN relaxation in our DFT code, 128 runs (174 atoms): 156 to 1,093 s each on 16 vCPUs (AMD EPYC, Intel Xeon).", "HSE06 single point in our DFT code, 4 runs (174 atoms): 609 to 1,750 s each on 16 vCPUs (AMD EPYC, Intel Xeon)."]}